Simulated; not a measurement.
{"formula": "CsTlTiF6", "space_group": "P312", "property": "orbital make-up of the electronic states", "method": {"name": "r²SCAN, with Löwdin's projections of the states", "program": "our DFT code", "known_error": "In our tests on 61 crystals, our DFT code and VASP agreed within 0.05 eV on a centre and 1 point on a share nine times in ten, but another choice of orbitals often changes a share by 10 to 60% of itself, and typically moves a centre by 0.1 eV, or by 0.3 for an early metal's d and 0.7 for a metal's p."}, "notes": ["Our DFT code projects the states on free atoms' orbitals, made orthogonal by Löwdin's method, and our own script averages over energy, so counts and shares are approximate.", "A shell's centre is the mean energy of the middle 80% of its filled states, over all its element's atoms, and its marks are the means around their 10% and 90% points. Its count includes its share of the bonds, so a formally empty shell has one too.", "What a shell has below the lowest energy that is counted, as in the 2s bands of N, O and F, is left out, so its count can be short.", "Energies are from the valence-band top, and states are counted down to −12 eV, or −17 for Cs 5p and Tl 6s. A shell may have gaps between its marks, so its centre is a mean and needn't be a level. Weight in a distant band can pull a mark far out, and the centre too.", "The shares of the highest filled and the lowest empty state are means over any states that are degenerate with them. Those within 0.3 eV can differ, since a flatter band nearby can outweigh that state.", "The rest of the states lies in shells that aren't named, such as most elements' outer s, or in no orbital, as between the atoms. Most metals' empty p shells aren't projected on, so their neighbours' counts and shares take in part of that weight.", "The empty d shell of Cs isn't projected on, so the other atoms' shares take in part of that weight.", "These states are calculated without spin–orbit coupling, which would split Cs 5p and Tl 6p.", "The remaining notes are on the crystal's structure and ground state.", "The gap of a halide in r²SCAN is typically 25 to 35% too narrow, by our tests."], "values": {"filled_shells": {"Cs 5p": {"electrons_per_atom": 6.0, "centre_eV": -5.39, "lower_mark_eV": -5.4, "upper_mark_eV": -4.3}, "Tl 6s": {"electrons_per_atom": 1.9, "centre_eV": -1.48, "lower_mark_eV": -4.2, "upper_mark_eV": 0.0}, "Tl 6p": {"electrons_per_atom": 0.3, "centre_eV": -2.87, "lower_mark_eV": -4.7, "upper_mark_eV": -1.8}, "Ti 3d": {"electrons_per_atom": 1.7, "centre_eV": -3.63, "lower_mark_eV": -4.1, "upper_mark_eV": -2.9}, "F 2p": {"electrons_per_atom": 5.6, "centre_eV": -2.46, "lower_mark_eV": -3.8, "upper_mark_eV": -1.4}}, "shares_within_0.3_eV_of_the_valence_band_top_percent": {"Tl 6s": 55, "F 2p": 39, "Ti 3d": 3, "the rest": 3}, "shares_within_0.3_eV_of_the_conduction_band_bottom_percent": {"Ti 3d": 81, "F 2p": 15, "Tl 6p": 1, "the rest": 3}, "shares_of_the_highest_filled_state_percent": {"Tl 6s": 56, "F 2p": 40, "Ti 3d": 3, "the rest": 1}, "shares_of_the_lowest_empty_state_percent": {"Ti 3d": 81, "F 2p": 13, "Tl 6p": 3, "the rest": 3}}, "structure": {"cell": {"a": 6.453, "c": 5.572}, "sites": [["Cs", "1a", 0, 0, 0], ["Tl", "1d", "1/3", "2/3", 0.5], ["Ti", "1f", "2/3", "1/3", 0.5], ["F", "6l", 0.4271, 0.0942, 0.692]], "relaxed_in": "r²SCAN", "starting_structure": "a calculated one from the Alexandria database"}, "ground_state": {"method": "r²SCAN", "program": "our DFT code", "energy_above_hull_meV_per_atom": 52, "magnetic_order": "none"}, "notes_on_the_results": {"notes": ["The highest energy at which Cs 5p holds most of the states is −5.30 eV, and the next band begins 1.05 eV above that."]}, "run_times": {"this_property": ["Our DFT code, r²SCAN single point with density of states (9 atoms, 5×5×5 k-mesh, 10×10×10 k-mesh for the density of states): 16 s on 16 vCPUs (Intel Xeon)."]}}